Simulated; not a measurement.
{"formula": "KIn(SeO4)2", "space_group": "R-3", "property": "spin–orbit splittings at the band edges", "method": {"name": "r²SCAN with spin–orbit coupling", "program": "dft", "known_error": "In our tests on 11 semiconductors with no atom heavier than tellurium, r²SCAN's split-off energies were typically 5% under the measured ones (in Carrier and Wei, arXiv:cond-mat/0403409), while its gaps are usually too narrow, and its spin splittings have had only one test against measurement (Sakano et al., arXiv:1205.3005)."}, "notes": ["The bands, and so the gap, were made self-consistent with spin–orbit coupling, with no atom moved.", "The crystal has an inversion, which with time reversal keeps every level twofold, so no band's spins are split.", "Coordinates of k are in the reciprocal axes of the conventional cell.", "The remaining notes are on the crystal's structure and ground state.", "The gap in r²SCAN is typically 20 to 30% too narrow, by our tests."], "structure": {"cell": {"a": 5.069, "c": 24.292}, "sites": [["K", "3a", 0, 0, 0], ["In", "3b", 0, 0, 0.5], ["Se", "6c", 0, 0, 0.2425], ["O", "6c", 0, 0, 0.3089], ["O", "18f", 0.0086, 0.3125, 0.2197]], "relaxed_in": "r²SCAN", "starting_structure": "a calculated one from the Alexandria database"}, "values": {"r²SCAN_gap_without_the_coupling_eV": 3.69, "r²SCAN_gap_with_the_coupling_eV": 3.68, "valence_top_at": "zone-boundary point k = (0, 0, 1.5)", "conduction_bottom_at": "Γ", "valence_spin_splitting_meV": 0, "valence_spin_splitting_coefficient_α_eV_Å": 0, "conduction_spin_splitting_meV": 0, "conduction_spin_splitting_coefficient_α_eV_Å": 0}, "ground_state": {"method": "r²SCAN", "program": "dft", "energy_above_hull_meV_per_atom": 0, "magnetic_order": "none"}, "notes_on_the_results": {"notes": ["Without the coupling, neither edge is a threefold level that lies clear of the other bands, so no split-off energy is given."]}, "run_times": {"this_property": ["r²SCAN+SOC single point with band energies (12 atoms, 49 k-points, with a search for the band edges over many further k-points): 14 s on 16 vCPUs (Intel Xeon)."]}}